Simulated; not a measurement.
{"defect": "interstitial O", "place": "3.4 Å into the Al₀.₂₅Ga₀.₇₅N from interface 1, the Ga face, (0001), of Al₀.₂₅Ga₀.₇₅N under Al₂O₃", "stack": "Al₂O₃ on Al₀.₂₅Ga₀.₇₅N(0001)", "series": ["interstitial O in a stack of Al₂O₃ on Al₀.₂₅Ga₀.₇₅N(0001), by its depth at interface 1, the Ga face, (0001), of Al₀.₂₅Ga₀.₇₅N under Al₂O₃"], "model": "The clean cell has 285 atoms and is 11.5 × 11.5 Å in the plane. It repeats 13 Å of Al₀.₂₅Ga₀.₇₅N and 11 Å of amorphous Al₂O₃, with no vacuum. The cell is a periodic stack of 13 Å of Al₀.₂₅Ga₀.₇₅N(0001), at GaN's r²SCAN lattice in the plane, and 11 Å of amorphous Al₂O₃, of about 3.2 g/cm³. The alloy's Al atoms lie at random, while its band edges are those of an ordered crystal. The channel's two faces have 12 N–Al, 10 Ga–O, 4 Al–O, 3 N–H and 1 Ga–H bonds. The film has just enough oxygen to close every shell. The learned potentials NEP89 and PET-MAD melted the film and cooled it over about 110 ps, with restraints that kept the faces' chosen bonds, the layers and a small dipole, and hindered its crystallising. It was chosen from several such quenches for a clean gap and a weak field in the channel, in r²SCAN, as Al₂O₃ on GaN(0001), whose elements were then changed. r²SCAN made and undid 24 defects in it, to let it settle, and relaxed its atoms and its period. A real interface has many local structures, and this is only one model. The disorder of so small a cell leaves a built-in field of about 0.6 V/nm in the film, in HSE06, which shifts its levels with depth. The Al₂O₃ has partly ordered, following the crystal, with its O in five planes, so it is no true glass, though its band edges are taken as the glass's.", "method": "Plane-wave PAW DFT in our DFT code, with waves that fade out about a cutoff of 510 eV and end at 561, the one k-point (¼, ¼, ¼) and 0.01 eV of Gaussian smearing. The meta-GGA r²SCAN and the screened hybrid HSE06 each relaxed all the atoms, at a fixed lattice. The learned potential PET-MAD, which knows no charge, relaxed 80 starts near this site and proposed 32 forms. Rough neutral single points, and then the relaxed states' orbitals, suggested which charges could be stable with the Fermi level between about -0.2 and 4.0 eV on HSE06's scale below. No charge past ±4 was tried, nor past ±2 in a cell that differs from the clean one only by an O atom or an added H. r²SCAN relaxed the likeliest forms, and some that were built by rule, with the charge +2, +1, 0, −1 or −2. In each charge that it held, it also relaxed any new form among the lowest two that another learned potential found from those forms and 32 or more distortions. That search had two rounds, whose starts and forms are counted together, repeats included. The second had more and other distortions, and handed up to twice as many forms to r²SCAN. Forms in which two of the alloy's own unlike atoms had changed places were dropped, and the lowest were relaxed again with those changed back. HSE06 relaxed the lowest of them and further starts, with the charge +2, +1, 0, −1 or −2. Each charge's lowest state was then solved again, in every functional, with a free spin and a search for lower electronic states. A charge counts only if it stays at the defect. Its periodic images are removed by this study's own solution of Komsa and Pasquarello's model, with a Gaussian charge and a fitted dipole between layers of calculated permittivity, lined up at the far atoms. As a check, HSE06 relaxed each state again in a cell of twice the area, without that search. A layer's band edges are calculated apart, in the same functional on a k-mesh, and lined up by the potential at its inner atoms. They are the bulk material's, and lack a thin layer's confinement, though a monolayer's are those of the lone sheet. A crystal's have r²SCAN's shift from spin–orbit coupling, which nothing else has, and a glass's lie in the tails of its bands. No energy has vibrations or temperature.", "known_errors": "Against 10 measured levels of dangling bonds at Si and SiC under SiO₂, HSE06 was 0.58 eV off on average (28% of the gap). That failed our check, as it did no better between like cases than predicting no change. On Si its +1/0 levels were on average 0.31 eV too low (28%), and its 0/−1 levels 0.13 eV too high (12%). On SiC those of a C adatom over a second-layer C, which may not be the measured centre, were 2.01 eV too high (62%). On the hollow site, which was tried afterwards, its +1/0 level was 0.43 eV too low (13%), and its 0/−1 level 0.92 eV too high (28%). Against 46 measured levels of main-group defects in bulk crystals, placed in the middle of such stacks' channels, HSE06 gave a value for 43, and was 0.13 eV off on average (7% of the gap). That missed our marks, but beat predicting no change between like cases. Against 24 measured levels of transition metals placed likewise, HSE06 was 0.18 eV off on average (13% of the gap). That passed our check. Against 9 measured levels in insulators, which are less surely assigned, HSE06 gave a value for 7, and was 0.54 eV off on average (8% of the insulator's calculated gap), mostly too low. That missed our marks, but beat predicting no change between like cases. Against 36 measured valence offsets at insulators, HSE06 was 0.73 eV off on average (36% of their size), mostly too low. That missed our marks, but beat predicting no change between like cases. HSE06's isotropic hyperfine couplings were a median of 22% from 9 measured ones. That missed our marks, but beat predicting no change between like cases. This stack's HSE06 barrier for holes from Al₀.₂₅Ga₀.₇₅N into amorphous Al₂O₃, at its (0001) face, is 0.77 eV (77%) under the median of 2 laboratories' measurements. This stack's HSE06 barrier for electrons from Al₀.₂₅Ga₀.₇₅N into amorphous Al₂O₃, at its (0001) face, is 0.64 eV (30%) under one laboratory's measurement. A 4×4 k-mesh moved r²SCAN's formation energies of seven defects by up to 0.03 eV (about 1%) in a stack on Si that is 12 Å wide, and a Si vacancy's by 0.18 eV (about 5%) in one of 11 Å. The search for forms had one round unless the method says two, and it can miss a lower one, above all in a glass. After one round, a harder search put some charge over 0.1 eV lower in r²SCAN in 18 of 70 random defects, by 0.55 eV on average (19% of those formation energies) and up to 1.3. After two, a third round did so in 8 of 50 others, by 0.47 eV on average (23% of those formation energies) and up to 1.0. A state with fewer than two unpaired electrons had our DFT code's light search for lower electronic states, and its standard one lowered none of 180 such states. In 139 defects, VASP's r²SCAN levels on the same structures differed by 0.02 eV on average (0.8% of the first layer's HSE06 gap).", "notes": ["In HSE06 these atoms have left their sites in the clean stack, by up to 2.8 Å: in charge +2 and +1, N92. The energies and levels of such a charge include that rearrangement.", "In HSE06's charge +2 and +1 the added atom has pushed one of the stack's own over 2 Å away. The place given is the added atom's, and the trap may lie several Å from it.", "In charge −1 it lies 4.8 Å into the Al₀.₂₅Ga₀.₇₅N from interface 1, the Ga face, (0001), of Al₀.₂₅Ga₀.₇₅N under Al₂O₃.", "At a level outside the gap of Al₀.₂₅Ga₀.₇₅N, one of the two charges would in time give its carrier to those bands. It stays at the defect here, since this thin cell's gap is wider or its own atoms hold it."], "conventions": "Edges, levels and orbitals count from each functional's own valence edge of Al₀.₂₅Ga₀.₇₅N, where that layer comes nearest to the defect. A formation energy has the Fermi level there, and exchanges atoms with O₂ molecules. Atoms keep their numbers in the clean stack. The near atoms' places count from the defect's centre, with z across the layers. Each is at its periodic image nearest that, so a bond may cross the cell's edge. An IAO charge is an atom's charge in our DFT code's intrinsic atomic orbitals. A distortion includes any shift of whole layers against each other, which so small a cell can exaggerate.", "band_edges_eV": {"HSE06": {"Al₀.₂₅Ga₀.₇₅N": {"valence": 0.0, "conduction": 3.71}, "amorphous Al₂O₃": {"valence": -0.21, "conduction": 5.22}}, "HISS": {"Al₀.₂₅Ga₀.₇₅N": {"valence": 0.0, "conduction": 4.6}, "amorphous Al₂O₃": {"valence": -0.44, "conduction": 6.07}}, "TASK": {"Al₀.₂₅Ga₀.₇₅N": {"valence": 0.0, "conduction": 3.67}, "amorphous Al₂O₃": {"valence": -0.06, "conduction": 6.06}}, "r²SCAN": {"Al₀.₂₅Ga₀.₇₅N": {"valence": 0.0, "conduction": 2.89}, "amorphous Al₂O₃": {"valence": 0.04, "conduction": 4.41}}, "G₀W₀ from HSE06, in the bulk crystal, on HSE06's scale, with no like correction to the defect's levels": {"known_error": "G₀W₀'s edges aren't shown to be better than the hybrids'. It has no vertex terms or vibrations, its gap of Si is 1.41 eV, or 26% over the 1.12 measured at room temperature, and a start from r²SCAN made seven crystals' gaps 6 to 15% narrower.", "Al₀.₂₅Ga₀.₇₅N": {"valence": -0.83, "conduction": 3.65}}}, "lowest held charges as the Fermi level rises through the gap of Al₀.₂₅Ga₀.₇₅N": {"HSE06": ["+2", "0", "−2"], "HISS": ["+2", "0", "−2"], "TASK": ["+2", "0", "−2"], "r²SCAN": ["+2", "0", "−2"]}, "charge_transition_levels": [{"charges": "+2/+1", "eV": {"HSE06": 1.42, "HISS": 1.81, "TASK": 1.01, "r²SCAN": 0.91}, "against Al₀.₂₅Ga₀.₇₅N": {"in the gap": ["HSE06", "HISS", "TASK", "r²SCAN"]}, "in_HSE06": {"both_charges_can_be_the_lowest": false, "mass_weighted_distortion_angstrom_root_u": 5.5, "note": "The two charges differ in their bonds, so the distortion and any relaxation energy include that rebonding, which may have a barrier.", "from the edges of Al₀.₂₅Ga₀.₇₅N, eV": {"over_valence": 1.42, "under_conduction": 2.29}, "from the edges of amorphous Al₂O₃, eV": {"over_valence": 1.64, "under_conduction": 3.8}, "at the fixed atoms of charge +1": {"vertical_level_eV": -0.21, "relaxation_energy_eV": 1.63}, "eV in a cell of twice the area": 1.42}}, {"charges": "+2/0", "eV": {"HSE06": 1.21, "HISS": 1.61, "TASK": 0.81, "r²SCAN": 0.71}, "against Al₀.₂₅Ga₀.₇₅N": {"in the gap": ["HSE06", "HISS", "TASK", "r²SCAN"]}, "in_HSE06": {"both_charges_can_be_the_lowest": true, "mass_weighted_distortion_angstrom_root_u": 11.7, "note": "The two charges differ in their bonds, so the distortion and any relaxation energy include that rebonding, which may have a barrier.", "from the edges of Al₀.₂₅Ga₀.₇₅N, eV": {"over_valence": 1.21, "under_conduction": 2.5}, "from the edges of amorphous Al₂O₃, eV": {"over_valence": 1.43, "under_conduction": 4.01}, "eV in a cell of twice the area": 1.19}}, {"charges": "+1/0", "eV": {"HSE06": 1.0, "HISS": 1.4, "TASK": 0.61, "r²SCAN": 0.5}, "against Al₀.₂₅Ga₀.₇₅N": {"in the gap": ["HSE06", "HISS", "TASK", "r²SCAN"]}, "in_HSE06": {"both_charges_can_be_the_lowest": false, "mass_weighted_distortion_angstrom_root_u": 9.8, "note": "The two charges differ in their bonds, so the distortion and any relaxation energy include that rebonding, which may have a barrier.", "from the edges of Al₀.₂₅Ga₀.₇₅N, eV": {"over_valence": 1.0, "under_conduction": 2.71}, "from the edges of amorphous Al₂O₃, eV": {"over_valence": 1.22, "under_conduction": 4.22}, "at the fixed atoms of charge +1": {"vertical_level_eV": 2.76, "relaxation_energy_eV": 1.76}, "eV in a cell of twice the area": 0.96}}, {"charges": "0/−1", "eV": {"HSE06": 3.94, "HISS": 4.54, "TASK": 3.25, "r²SCAN": 3.11}, "against Al₀.₂₅Ga₀.₇₅N": {"over the conduction edge": ["HSE06", "r²SCAN"], "in the gap": ["HISS", "TASK"]}, "in_HSE06": {"both_charges_can_be_the_lowest": false, "mass_weighted_distortion_angstrom_root_u": 8.8, "note": "The two charges differ in their bonds, so the distortion and any relaxation energy include that rebonding, which may have a barrier.", "from the edges of Al₀.₂₅Ga₀.₇₅N, eV": {"over_valence": 3.94, "under_conduction": -0.23}, "from the edges of amorphous Al₂O₃, eV": {"over_valence": 4.16, "under_conduction": 1.28}, "at the fixed atoms of charge −1": {"vertical_level_eV": 0.79, "relaxation_energy_eV": 3.15}, "eV in a cell of twice the area": 4.01}}, {"charges": "0/−2", "eV": {"HSE06": 3.13, "HISS": 3.66, "TASK": 2.58, "r²SCAN": 2.46}, "against Al₀.₂₅Ga₀.₇₅N": {"in the gap": ["HSE06", "HISS", "TASK", "r²SCAN"]}, "in_HSE06": {"both_charges_can_be_the_lowest": true, "mass_weighted_distortion_angstrom_root_u": 10.7, "note": "The two charges differ in their bonds, so the distortion and any relaxation energy include that rebonding, which may have a barrier.", "from the edges of Al₀.₂₅Ga₀.₇₅N, eV": {"over_valence": 3.13, "under_conduction": 0.58}, "from the edges of amorphous Al₂O₃, eV": {"over_valence": 3.35, "under_conduction": 2.09}, "eV in a cell of twice the area": 3.15}}, {"charges": "−1/−2", "eV": {"HSE06": 2.32, "HISS": 2.78, "TASK": 1.9, "r²SCAN": 1.81}, "against Al₀.₂₅Ga₀.₇₅N": {"in the gap": ["HSE06", "HISS", "TASK", "r²SCAN"]}, "in_HSE06": {"both_charges_can_be_the_lowest": false, "mass_weighted_distortion_angstrom_root_u": 14.7, "note": "The two charges differ in their bonds, so the distortion and any relaxation energy include that rebonding, which may have a barrier.", "from the edges of Al₀.₂₅Ga₀.₇₅N, eV": {"over_valence": 2.32, "under_conduction": 1.4}, "from the edges of amorphous Al₂O₃, eV": {"over_valence": 2.53, "under_conduction": 2.91}, "at the fixed atoms of charge −1": {"vertical_level_eV": 4.23, "relaxation_energy_eV": 1.91}, "at the fixed atoms of charge −2": {"vertical_level_eV": 1.06, "relaxation_energy_eV": 1.26}, "eV in a cell of twice the area": 2.3}}], "U = E(q+1) + E(q−1) − 2E(q), in eV, by q": {"+1": {"HSE06": -0.42, "HISS": -0.41, "TASK": -0.4, "r²SCAN": -0.41}, "0": {"HSE06": 2.94, "HISS": 3.14, "TASK": 2.64, "r²SCAN": 2.61}, "−1": {"HSE06": -1.63, "HISS": -1.76, "TASK": -1.35, "r²SCAN": -1.3}}, "charge_states": [{"charge": "+2", "formation_energy_eV": {"HSE06": -1.49, "HISS": -2.49, "r²SCAN": -0.56}, "in_HSE06": {"net_spin_moment_mu_B": 2, "atoms": [{"atom": "O286", "bonds_angstrom": {"Al108": 1.92, "Al106": 1.94, "Ga77": 1.999, "Ga107": 2.17}, "bond_angles_degrees": [105.2, 105.7, 108.8, 108.9, 109.4, 118.4], "iao_charge": -0.76}, {"atom": "N62", "bonds_angstrom": {"N92": 1.263, "Al47": 1.927, "Ga80": 1.995}, "bond_angles_degrees": [106.1, 121.9, 132.0], "iao_charge": -0.29, "iao_charge_in_the_clean_stack": -0.96}, {"atom": "N92", "bonds_angstrom": {"N62": 1.263, "Al83": 1.92, "Ga77": 1.944}, "bond_angles_degrees": [110.1, 110.4, 138.2], "iao_charge": -0.35, "iao_charge_in_the_clean_stack": -0.96}, {"atom": "Ga77", "bonds_angstrom": {"N61": 1.871, "N63": 1.877, "N92": 1.944, "O286": 1.999}, "bond_angles_degrees": [94.3, 99.2, 112.0, 114.2, 115.1, 118.7], "iao_charge": 0.92, "iao_charge_in_the_clean_stack": 0.85}, {"atom": "Al83", "bonds_angstrom": {"N65": 1.839, "N98": 1.857, "N69": 1.861, "N92": 1.92}, "bond_angles_degrees": [95.7, 97.2, 114.0, 115.0, 115.0, 117.0], "iao_charge": 1.11, "iao_charge_in_the_clean_stack": 1.08}, {"atom": "Al106", "bonds_angstrom": {"N91": 1.871, "N103": 1.892, "N121": 1.9, "O286": 1.94}, "bond_angles_degrees": [104.2, 107.0, 107.9, 110.7, 111.9, 114.6], "iao_charge": 1.12, "iao_charge_in_the_clean_stack": 1.08}, {"atom": "Ga107", "bonds_angstrom": {"N98": 1.919, "N122": 1.925, "N95": 1.93, "O286": 2.17}, "bond_angles_degrees": [100.4, 106.7, 110.1, 111.0, 113.4, 114.3], "iao_charge": 0.91, "iao_charge_in_the_clean_stack": 0.85}, {"atom": "Al108", "bonds_angstrom": {"N123": 1.872, "N96": 1.872, "N93": 1.879, "O286": 1.92}, "bond_angles_degrees": [105.1, 105.1, 110.3, 111.7, 111.8, 112.7], "iao_charge": 1.12, "iao_charge_in_the_clean_stack": 1.08}], "new_bonds_angstrom": {"N62–N92": 1.26, "Ga77–O286": 2.0, "Al83–N92": 1.92, "Al106–O286": 1.94, "Ga107–O286": 2.17, "Al108–O286": 1.92}, "broken_bonds_angstrom": {"N62–Ga77": 2.66, "N62–Al83": 2.64, "N92–Al106": 4.06, "N92–Ga107": 2.87, "N92–Al108": 4.3}, "largest_move_of_a_host_atom_angstrom": {"within 5 Å": 2.78, "beyond": 0.38}, "hirshfeld_spins": {"N62": 0.78, "N92": 0.7}, "hyperfine_couplings_MHz": [{"atom": "Ga77", "isotope": "Ga-69", "isotropic": 97.7, "principal_values": [85.5, 86.9, 120.7]}, {"atom": "Ga80", "isotope": "Ga-69", "isotropic": 28.7, "principal_values": [17.4, 17.5, 51.1]}, {"atom": "N62", "isotope": "N-14", "isotropic": 13.4, "principal_values": [-11.3, 11.8, 39.5]}, {"atom": "N92", "isotope": "N-14", "isotropic": 12.1, "principal_values": [-9.4, 9.0, 36.8]}], "included_correction_for_periodic_images_eV": 0.42, "near_atoms_angstrom": {"O286": [0.51, -0.23, -0.56], "Al106": [-1.22, -0.85, 0.06], "Al108": [1.11, 1.51, -0.02], "N121": [-1.17, -0.84, 1.96], "N103": [-2.45, 0.38, -0.69], "Ga77": [0.37, -0.15, -2.55], "N123": [1.18, 1.45, 1.85], "Ga107": [2.01, -1.7, -0.02], "Ga137": [0.61, -0.29, 2.55], "N93": [-0.22, 2.69, -0.63], "Ga118": [-2.05, 2.2, -0.03], "N91": [-1.5, -2.56, -0.62], "N122": [1.89, -1.63, 1.9], "N96": [2.79, 1.95, -0.73], "N61": [-1.24, -0.8, -3.24], "N133": [-2.07, 2.17, 1.93], "Ga138": [-0.24, 2.68, 2.36], "N92": [1.48, -1.72, -2.84], "N63": [1.07, 1.45, -3.24], "N98": [1.52, -3.45, -0.64], "N95": [3.69, -1.08, -0.74], "Al83": [1.42, -3.61, -2.49], "N62": [2.39, -1.46, -3.69], "Ga80": [4.02, -1.01, -2.63], "N65": [-0.25, -3.92, -3.21], "Al47": [2.06, -1.57, -5.58], "N69": [2.8, -4.6, -3.24]}}, "change of HSE06's formation energy in a cell of twice the area, eV": 0.02, "higher_forms_without_the_electronic_search": {"HSE06": [{"eV_higher": 0.17, "net_spin_moment_mu_B": 2, "new_bonds_angstrom": {"N62–N92": 1.26, "Ga77–O286": 2.0, "Ga80–N92": 2.0, "Al106–O286": 1.94, "Ga107–O286": 2.18, "Al108–O286": 1.91}, "broken_bonds_angstrom": {"N62–Ga77": 2.69, "N62–Ga80": 2.66, "N92–Al106": 4.33, "N92–Ga107": 2.85, "N92–Al108": 3.98}}], "r²SCAN": [{"eV_higher": 0.17, "net_spin_moment_mu_B": 2, "new_bonds_angstrom": {"N62–N92": 1.28, "Ga77–O286": 2.01, "Ga80–N92": 1.99, "Al106–O286": 1.93, "Ga107–O286": 2.17, "Al108–O286": 1.91}, "broken_bonds_angstrom": {"N62–Ga77": 2.68, "N62–Ga80": 2.66, "N92–Al106": 4.32, "N92–Ga107": 2.84, "N92–Al108": 3.96}}, {"eV_higher": 0.3, "net_spin_moment_mu_B": 2, "new_bonds_angstrom": {"N62–N92": 1.27, "Ga77–O286": 2.05, "Ga80–N92": 1.97, "Al83–N92": 1.89, "Al106–O286": 1.97, "Ga107–O286": 2.17, "Al108–O286": 1.94}, "broken_bonds_angstrom": {"N62–Ga80": 2.68, "N62–Al83": 2.68, "Ga77–N92": 2.7, "N92–Al106": 4.7, "N92–Ga107": 2.93, "N92–Al108": 4.65}}, {"eV_higher": 0.84, "net_spin_moment_mu_B": 0, "new_bonds_angstrom": {"N62–N92": 1.27, "Ga77–O286": 2.06, "Al83–N92": 1.92, "Al106–O286": 1.93, "Ga107–O286": 2.17, "Al108–O286": 1.91}, "broken_bonds_angstrom": {"N62–Ga77": 2.79, "N92–Al106": 4.05, "N92–Ga107": 2.81, "N92–Al108": 4.2}}, {"eV_higher": 2.04, "net_spin_moment_mu_B": 0, "new_bonds_angstrom": {"N92–O286": 1.4, "Al106–O286": 1.84, "Al108–O286": 1.83}, "broken_bonds_angstrom": {"N7–Al202": 2.83, "N92–Al106": 2.53, "N92–Al108": 2.65}}, {"eV_higher": 2.17, "net_spin_moment_mu_B": 0, "new_bonds_angstrom": {"N92–O286": 1.38, "Al106–O286": 1.82, "Ga107–O286": 1.98}, "broken_bonds_angstrom": {"N7–Al202": 2.77, "N92–Al106": 2.79, "N92–Ga107": 2.56}}, {"eV_higher": 2.22, "net_spin_moment_mu_B": 0, "new_bonds_angstrom": {"N98–O286": 1.37, "Ga110–O286": 1.95, "Al114–O286": 1.84}, "broken_bonds_angstrom": {"N7–Al202": 2.77, "N98–Ga110": 2.78, "N98–Al114": 2.57}}, {"eV_higher": 2.27, "net_spin_moment_mu_B": 0, "new_bonds_angstrom": {"Ga76–O286": 2.02, "N91–O286": 1.35, "Al106–O286": 1.84}, "broken_bonds_angstrom": {"Ga76–N91": 2.74, "N91–Al106": 2.67}}, {"eV_higher": 2.37, "net_spin_moment_mu_B": 0, "new_bonds_angstrom": {"N92–O286": 1.38, "Ga107–O286": 1.96, "Al108–O286": 1.82}, "broken_bonds_angstrom": {"N7–Al202": 2.78, "N92–Ga107": 2.65, "N92–Al108": 2.67}}]}}, {"charge": "+1", "formation_energy_eV": {"HSE06": -0.07, "HISS": -0.68, "r²SCAN": 0.35}, "in_HSE06": {"net_spin_moment_mu_B": 1, "atoms": [{"atom": "O286", "bonds_angstrom": {"Al108": 1.835, "Al106": 1.848, "Ga77": 2.055}, "bond_angles_degrees": [104.7, 106.6, 127.0], "iao_charge": -0.8}, {"atom": "N92", "bonds_angstrom": {"N62": 1.365, "Ga77": 1.823, "Ga107": 2.176}, "bond_angles_degrees": [113.2, 123.0, 123.0], "iao_charge": -0.41, "iao_charge_in_the_clean_stack": -0.96}, {"atom": "N62", "bonds_angstrom": {"N92": 1.365, "Al83": 1.952, "Al47": 1.954, "Ga80": 2.004}, "bond_angles_degrees": [82.2, 91.4, 113.8, 117.1, 117.6, 129.9], "iao_charge": -0.58, "iao_charge_in_the_clean_stack": -0.96}, {"atom": "Ga77", "bonds_angstrom": {"N92": 1.823, "N63": 1.872, "N61": 1.875, "O286": 2.055}, "bond_angles_degrees": [80.0, 108.9, 112.6, 112.6, 112.8, 122.2], "iao_charge": 0.9, "iao_charge_in_the_clean_stack": 0.85}, {"atom": "Al106", "bonds_angstrom": {"O286": 1.848, "N91": 1.879, "N103": 1.897, "N121": 1.907}, "bond_angles_degrees": [101.4, 106.7, 110.6, 111.2, 111.4, 115.1], "iao_charge": 1.13, "iao_charge_in_the_clean_stack": 1.08}, {"atom": "Al108", "bonds_angstrom": {"O286": 1.835, "N123": 1.876, "N96": 1.879, "N93": 1.884}, "bond_angles_degrees": [101.8, 104.9, 109.3, 112.4, 112.7, 115.4], "iao_charge": 1.13, "iao_charge_in_the_clean_stack": 1.08}], "new_bonds_angstrom": {"N62–N92": 1.37, "Ga77–O286": 2.06, "Al106–O286": 1.85, "Al108–O286": 1.83}, "broken_bonds_angstrom": {"N62–Ga77": 2.81, "N92–Al106": 3.69, "N92–Al108": 3.72}, "largest_move_of_a_host_atom_angstrom": {"within 5 Å": 2.19, "beyond": 0.12}, "hirshfeld_spins": {"N92": 0.52, "N62": 0.24}, "hyperfine_couplings_MHz": [{"atom": "Ga80", "isotope": "Ga-69", "isotropic": 91.3, "principal_values": [77.9, 80.5, 115.5]}, {"atom": "Ga77", "isotope": "Ga-69", "isotropic": -99.9, "principal_values": [-105.7, -99.6, -94.4]}, {"atom": "N92", "isotope": "N-14", "isotropic": 25.8, "principal_values": [-6.4, -4.8, 88.6]}, {"atom": "N62", "isotope": "N-14", "isotropic": 7.5, "principal_values": [-7.0, -6.0, 35.3]}], "localised_orbitals": [{"eV": -0.34, "spin": "up", "filling": 1.0, "share_on_the_near_atoms": 0.4, "largest_shares": {"N92": 0.33, "N62": 0.24}}, {"eV": -0.16, "spin": "up", "filling": 1.0, "share_on_the_near_atoms": 0.44, "largest_shares": {"N92": 0.28, "N62": 0.22, "N98": 0.05, "Ga77": 0.04}}, {"eV": 0.07, "spin": "down", "filling": 1.0, "share_on_the_near_atoms": 0.46, "largest_shares": {"N92": 0.3, "N62": 0.23, "N98": 0.06, "Ga77": 0.05}}, {"eV": 2.51, "spin": "down", "filling": 0.0, "share_on_the_near_atoms": 0.56, "largest_shares": {"N92": 0.48, "N62": 0.21}}], "included_correction_for_periodic_images_eV": 0.1, "near_atoms_angstrom": {"O286": [0.37, -0.07, -0.51], "Al106": [-1.23, -0.8, 0.05], "Al108": [1.08, 1.55, -0.02], "N121": [-1.18, -0.83, 1.96], "Ga77": [0.29, 0.0, -2.56], "Ga137": [0.62, -0.29, 2.49], "N103": [-2.48, 0.41, -0.7], "Ga107": [2.01, -1.69, -0.25], "N123": [1.18, 1.48, 1.86], "N93": [-0.24, 2.75, -0.63], "N91": [-1.47, -2.53, -0.63], "Ga118": [-2.06, 2.22, -0.03], "N122": [1.88, -1.61, 1.78], "N92": [1.53, -1.32, -2.34], "N96": [2.78, 1.93, -0.72], "N61": [-1.28, -0.75, -3.25], "N133": [-2.07, 2.19, 1.93], "Ga138": [-0.24, 2.7, 2.36], "N63": [1.03, 1.57, -3.26], "N62": [2.24, -1.86, -3.37], "Al83": [1.59, -3.53, -2.6], "Ga80": [3.95, -1.12, -2.64], "Al47": [2.02, -1.61, -5.3]}}, "change of HSE06's formation energy in a cell of twice the area, eV": 0.02, "higher_forms_without_the_electronic_search": {"r²SCAN": [{"eV_higher": 0.14, "net_spin_moment_mu_B": 1, "new_bonds_angstrom": {"N62–N92": 1.39, "Ga77–O286": 2.05, "Ga80–N92": 1.96, "Al106–O286": 1.89, "Ga107–O286": 2.21, "Al108–O286": 1.87}, "broken_bonds_angstrom": {"N62–Ga77": 2.62, "N62–Ga80": 2.56, "N92–Al106": 4.08, "N92–Al108": 3.8}}, {"eV_higher": 0.42, "net_spin_moment_mu_B": 1, "new_bonds_angstrom": {"N92–O286": 1.38, "Al106–O286": 1.86, "Al108–O286": 1.86}, "broken_bonds_angstrom": {"N92–Al106": 2.65, "N92–Al108": 2.61}}, {"eV_higher": 0.48, "net_spin_moment_mu_B": 1, "new_bonds_angstrom": {"Al83–O286": 1.82, "N98–O286": 1.37, "Ga107–O286": 1.97}, "broken_bonds_angstrom": {"Al83–N98": 2.66, "N98–Ga107": 2.67}}, {"eV_higher": 0.53, "net_spin_moment_mu_B": 1, "new_bonds_angstrom": {"N92–O286": 1.37, "Al106–O286": 1.83, "Ga107–O286": 1.99}, "broken_bonds_angstrom": {"N92–Al106": 2.72, "N92–Ga107": 2.66}}, {"eV_higher": 0.64, "net_spin_moment_mu_B": 1, "new_bonds_angstrom": {"N91–O286": 1.36, "Al106–O286": 1.82, "Ga120–O286": 1.97}, "broken_bonds_angstrom": {"N91–Al106": 2.66, "N91–Ga120": 2.69}}, {"eV_higher": 0.71, "net_spin_moment_mu_B": 1, "new_bonds_angstrom": {"N92–O286": 1.37, "Ga107–O286": 1.97, "Al108–O286": 1.82}, "broken_bonds_angstrom": {"N92–Ga107": 2.69, "N92–Al108": 2.67}}]}}, {"charge": "0", "formation_energy_eV": {"HSE06": 0.93, "HISS": 0.72, "r²SCAN": 0.85}, "in_HSE06": {"net_spin_moment_mu_B": 0, "atoms": [{"atom": "O286", "bonds_angstrom": {"N92": 1.446, "Al106": 1.735, "Al108": 1.891}, "bond_angles_degrees": [69.6, 128.0, 159.0], "iao_charge": -0.57}, {"atom": "N92", "bonds_angstrom": {"O286": 1.446, "Ga107": 1.906, "Ga77": 1.931, "Al108": 1.939}, "bond_angles_degrees": [66.1, 106.1, 115.6, 116.2, 119.3, 120.1], "iao_charge": -0.56, "iao_charge_in_the_clean_stack": -0.96}, {"atom": "Al106", "bonds_angstrom": {"O286": 1.735, "N91": 1.854, "N103": 1.888, "N121": 1.922}, "bond_angles_degrees": [90.1, 95.4, 114.4, 115.2, 117.3, 120.1], "iao_charge": 1.14, "iao_charge_in_the_clean_stack": 1.08}], "new_bonds_angstrom": {"N92–O286": 1.45, "Al106–O286": 1.74, "Al108–O286": 1.89}, "broken_bonds_angstrom": {"N92–Al106": 2.86}, "largest_move_of_a_host_atom_angstrom": {"within 5 Å": 0.57, "beyond": 0.07}, "included_correction_for_periodic_images_eV": 0.0, "near_atoms_angstrom": {"O286": [0.0, 0.0, 0.0], "N92": [1.12, -0.27, -0.88], "Al106": [-1.47, -0.9, 0.16], "Al108": [1.16, 1.49, -0.06], "Ga137": [0.57, -0.29, 2.44], "N121": [-1.28, -0.89, 2.07], "N123": [1.22, 1.48, 1.86], "N103": [-2.56, 0.38, -0.7], "Ga107": [2.1, -1.69, -0.07], "N93": [-0.2, 2.71, -0.65], "Ga77": [0.71, -0.33, -2.76], "Ga118": [-2.02, 2.17, -0.05], "N91": [-1.53, -2.58, -0.62], "N122": [1.89, -1.63, 1.88], "N61": [-1.12, -0.79, -3.23], "N133": [-2.06, 2.16, 1.93], "Ga138": [-0.22, 2.67, 2.34]}}, "change of HSE06's formation energy in a cell of twice the area, eV": -0.03, "higher_forms_without_the_electronic_search": {"HSE06": [{"eV_higher": 0.32, "net_spin_moment_mu_B": 0, "new_bonds_angstrom": {"Ga77–O286": 1.83, "N92–O286": 1.44, "Al108–O286": 1.82}, "broken_bonds_angstrom": {"Ga77–N92": 2.97}}], "r²SCAN": [{"eV_higher": 0.21, "net_spin_moment_mu_B": 0, "new_bonds_angstrom": {"N92–O286": 1.47, "Al106–O286": 1.85, "Al108–O286": 1.74}, "broken_bonds_angstrom": {"N92–Al108": 2.85}}, {"eV_higher": 0.31, "net_spin_moment_mu_B": 0, "new_bonds_angstrom": {"Ga77–O286": 1.83, "N92–O286": 1.47, "Al108–O286": 1.82}, "broken_bonds_angstrom": {"Ga77–N92": 2.99}}, {"eV_higher": 0.36, "net_spin_moment_mu_B": 0, "new_bonds_angstrom": {"N91–O286": 1.47, "Al106–O286": 1.86, "Ga110–O286": 1.83}, "broken_bonds_angstrom": {"N91–Ga110": 2.94}}, {"eV_higher": 0.41, "net_spin_moment_mu_B": 0, "new_bonds_angstrom": {"Ga77–O286": 1.83, "N92–O286": 1.47, "Al106–O286": 1.85}, "broken_bonds_angstrom": {"Ga77–N92": 2.98}}, {"eV_higher": 0.49, "net_spin_moment_mu_B": 0, "new_bonds_angstrom": {"N98–O286": 1.49, "Ga110–O286": 1.84, "Al114–O286": 1.87}, "broken_bonds_angstrom": {"N98–Ga110": 2.97}}, {"eV_higher": 0.53, "net_spin_moment_mu_B": 0, "new_bonds_angstrom": {"N92–O286": 1.48, "Al106–O286": 1.86, "Ga107–O286": 1.83}, "broken_bonds_angstrom": {"N92–Ga107": 2.94}}, {"eV_higher": 0.79, "net_spin_moment_mu_B": 0, "new_bonds_angstrom": {"N92–O286": 1.48, "Ga107–O286": 2.13, "Al108–O286": 1.71}, "broken_bonds_angstrom": {"N92–Al108": 2.89}}]}}, {"charge": "−1", "formation_energy_eV": {"HSE06": 4.88, "HISS": 5.26, "r²SCAN": 3.96}, "in_HSE06": {"net_spin_moment_mu_B": 1, "atoms": [{"atom": "O286", "bonds_angstrom": {"Ga77": 1.827, "Al108": 1.96, "Al106": 2.018}, "bond_angles_degrees": [97.3, 122.4, 122.7], "iao_charge": -0.75}, {"atom": "N92", "bonds_angstrom": {"Ga107": 1.838, "Al106": 1.896, "Al108": 1.915, "Ga137": 2.139}, "bond_angles_degrees": [95.2, 95.2, 101.4, 103.2, 124.9, 126.7], "iao_charge": -0.81, "iao_charge_in_the_clean_stack": -0.96}, {"atom": "Ga77", "bonds_angstrom": {"O286": 1.827, "N63": 1.938, "N62": 1.943, "N61": 1.943}, "bond_angles_degrees": [87.9, 88.3, 113.3, 113.9, 118.0, 132.6], "iao_charge": 0.91, "iao_charge_in_the_clean_stack": 0.85}, {"atom": "Al196", "bonds_angstrom": {"O181": 1.774, "O153": 1.818, "O152": 1.829, "O163": 1.858}, "bond_angles_degrees": [96.5, 103.7, 105.9, 112.1, 117.6, 118.8], "iao_charge": 1.35, "iao_charge_in_the_clean_stack": 1.34}, {"atom": "O234", "bonds_angstrom": {"Al276": 1.738, "Al189": 1.789, "Al209": 1.815}, "bond_angles_degrees": [98.0, 125.7, 131.0], "iao_charge": -0.91, "iao_charge_in_the_clean_stack": -0.89}], "new_bonds_angstrom": {"Ga77–O286": 1.83, "N92–Ga137": 2.14, "Al106–O286": 2.02, "Al108–O286": 1.96}, "broken_bonds_angstrom": {"Ga77–N92": 3.19, "Al196–O234": 2.54}, "largest_move_of_a_host_atom_angstrom": {"within 5 Å": 0.92, "beyond": 0.21}, "hirshfeld_spins": {"N92": 0.52, "O286": 0.25, "N122": 0.09}, "hyperfine_couplings_MHz": [{"atom": "O286", "isotope": "O-17", "isotropic": -90.7, "principal_values": [-181.7, -45.5, -45.0]}, {"atom": "Ga137", "isotope": "Ga-69", "isotropic": -110.3, "principal_values": [-123.8, -122.8, -84.4]}, {"atom": "Ga107", "isotope": "Ga-69", "isotropic": -98.1, "principal_values": [-101.7, -100.7, -91.9]}, {"atom": "N92", "isotope": "N-14", "isotropic": 26.4, "principal_values": [-5.8, -5.6, 90.4]}], "localised_orbitals": [{"eV": 1.08, "spin": "up", "filling": 1.0, "share_on_the_near_atoms": 0.73, "largest_shares": {"N92": 0.4, "O286": 0.25, "N122": 0.13}}, {"eV": 4.05, "spin": "down", "filling": 0.0, "share_on_the_near_atoms": 0.76, "largest_shares": {"N92": 0.44, "O286": 0.21, "N122": 0.09}}], "included_correction_for_periodic_images_eV": 0.09, "near_atoms_angstrom": {"N92": [0.8, -0.51, 0.24], "Al106": [-1.06, -0.77, -0.03], "O286": [-0.08, 0.38, -1.37], "Al108": [1.03, 1.36, -0.08], "Ga137": [0.65, -0.32, 2.37], "N121": [-1.21, -0.85, 2.01], "N103": [-2.52, 0.39, -0.65], "N123": [1.19, 1.53, 1.9], "Ga107": [2.11, -1.78, 0.08], "N93": [-0.22, 2.78, -0.59], "Ga118": [-2.04, 2.2, -0.04], "N91": [-1.48, -2.53, -0.67], "Ga77": [0.6, -0.28, -2.93], "N122": [2.03, -1.73, 2.07], "N133": [-2.08, 2.18, 1.94], "Ga138": [-0.24, 2.68, 2.37], "N61": [-1.2, -0.85, -3.39], "N63": [1.13, 1.52, -3.41], "N62": [1.95, -1.63, -3.32], "O152": [0.47, -0.14, 4.43], "O153": [-0.37, 2.44, 4.21], "O163": [-2.53, 0.46, 4.34], "Al196": [-0.88, 0.92, 5.06], "Al276": [-0.64, 3.85, 5.24], "O181": [-0.67, 0.85, 6.82], "O234": [-1.86, 3.0, 6.15], "Al189": [-3.63, 3.23, 6.25], "Al209": [-1.61, 2.23, 7.78]}}, "change of HSE06's formation energy in a cell of twice the area, eV": 0.04, "higher_forms_without_the_electronic_search": {"r²SCAN": [{"eV_higher": 0.14, "net_spin_moment_mu_B": 1, "new_bonds_angstrom": {"Ga77–O286": 1.81, "N92–Ga137": 2.15, "Al106–O286": 1.94, "Ga107–O286": 2.14}, "broken_bonds_angstrom": {"Ga77–N92": 3.19, "Al196–O234": 2.53}}, {"eV_higher": 0.75, "net_spin_moment_mu_B": 1, "new_bonds_angstrom": {"Al83–O286": 1.88, "Ga107–O286": 2.09, "Ga110–O286": 1.83}, "broken_bonds_angstrom": {"N98–Ga110": 3.19}}]}}, {"charge": "−2", "formation_energy_eV": {"HSE06": 7.19, "HISS": 8.04, "r²SCAN": 5.78}, "in_HSE06": {"net_spin_moment_mu_B": 0, "atoms": [{"atom": "O286", "bonds_angstrom": {"Al106": 1.785, "Ga110": 1.889, "Ga107": 1.901}, "bond_angles_degrees": [103.0, 105.1, 106.4], "iao_charge": -0.89}, {"atom": "Al196", "bonds_angstrom": {"O181": 1.776, "O153": 1.823, "O152": 1.833, "O163": 1.852}, "bond_angles_degrees": [95.0, 102.6, 105.7, 114.7, 118.1, 118.6], "iao_charge": 1.35, "iao_charge_in_the_clean_stack": 1.34}, {"atom": "O234", "bonds_angstrom": {"Al276": 1.738, "Al189": 1.794, "Al209": 1.814}, "bond_angles_degrees": [98.1, 125.3, 130.6], "iao_charge": -0.91, "iao_charge_in_the_clean_stack": -0.89}], "new_bonds_angstrom": {"Al106–O286": 1.78, "Ga107–O286": 1.9, "Ga110–O286": 1.89}, "broken_bonds_angstrom": {"Al196–O234": 2.51}, "largest_move_of_a_host_atom_angstrom": {"within 5 Å": 0.23, "beyond": 0.19}, "localised_orbitals": [{"eV": 0.95, "spin": "both", "filling": 1.0, "share_on_the_near_atoms": 0.76, "largest_shares": {"O286": 0.28, "N125": 0.1, "N121": 0.09, "N98": 0.08}}, {"eV": 1.23, "spin": "both", "filling": 1.0, "share_on_the_near_atoms": 0.8, "largest_shares": {"O286": 0.36, "N92": 0.11, "N125": 0.08, "N98": 0.06}}, {"eV": 1.36, "spin": "both", "filling": 1.0, "share_on_the_near_atoms": 0.79, "largest_shares": {"O286": 0.36, "N91": 0.17, "N122": 0.1}}], "included_correction_for_periodic_images_eV": 0.44, "near_atoms_angstrom": {"N92": [0.64, -0.19, -0.75], "Al106": [-1.0, -0.97, 0.04], "Al108": [1.13, 1.46, -0.1], "O286": [0.17, -2.1, 0.76], "Ga107": [1.85, -1.64, 0.0], "N103": [-2.4, 0.35, -0.68], "N121": [-1.23, -0.74, 2.11], "Ga137": [0.65, -0.37, 2.46], "N123": [1.2, 1.43, 1.83], "Ga77": [0.65, -0.32, -2.64], "N93": [-0.2, 2.73, -0.63], "Ga118": [-2.01, 2.16, -0.05], "N91": [-1.65, -2.62, -0.78], "N122": [2.1, -1.6, 2.05], "Ga138": [-0.22, 2.63, 2.35], "N61": [-1.14, -0.8, -3.29], "N133": [-2.07, 2.2, 1.93], "Ga110": [-0.19, -3.8, 0.01], "O152": [0.49, -0.12, 4.46], "O153": [-0.35, 2.43, 4.2], "O163": [-2.55, 0.5, 4.38], "Al196": [-0.89, 0.92, 5.08], "Al276": [-0.64, 3.83, 5.24], "O181": [-0.67, 0.86, 6.84], "O234": [-1.86, 2.97, 6.14], "Al189": [-3.63, 3.22, 6.24], "Al209": [-1.62, 2.23, 7.78]}}, "change of HSE06's formation energy in a cell of twice the area, eV": 0.02, "higher_forms_without_the_electronic_search": {"HSE06": [{"eV_higher": 0.19, "net_spin_moment_mu_B": 0, "new_bonds_angstrom": {"Ga77–O286": 1.82, "Al88–O286": 1.89, "N92–Ga137": 2.01, "Al106–O286": 1.91}, "broken_bonds_angstrom": {"Ga77–N92": 3.09, "Ga137–O152": 2.33, "Al196–O234": 2.7}}], "r²SCAN": [{"eV_higher": 0.23, "net_spin_moment_mu_B": 0, "new_bonds_angstrom": {"Ga77–O286": 1.82, "Al88–O286": 1.89, "N92–Ga137": 2.02, "Al106–O286": 1.91}, "broken_bonds_angstrom": {"Ga77–N92": 3.1, "Al196–O234": 2.69}}, {"eV_higher": 0.28, "net_spin_moment_mu_B": 0, "new_bonds_angstrom": {"Ga76–O286": 1.92, "Ga77–O286": 1.84, "Al83–O286": 1.78}}]}}], "to_add_to_HSE06's_formation_energies_eV": {"with O from amorphous Al₂O₃ that is in equilibrium with the element Al": 5.0}, "agreement_of_the_functionals": {"formation_energies_of_one_sign": "4 of 5"}, "levels_in_a_second_code_eV": {"about": "Single points in VASP 6.6.1, at 600 eV in r²SCAN and 450 eV in HSE06, on the same structures, in the lowest of the spins tried and with no test of where the charge lies, with the same correction, and lined up with our DFT code's band edges by the middle of the clean cell's gap.", "r²SCAN": {"+2/+1": 0.91, "+2/0": 0.69, "+1/0": 0.47, "0/−1": 3.13, "0/−2": 2.48, "−1/−2": 1.83}}, "run_times": ["r²SCAN relaxation in our DFT code, 13 runs (285 to 286 atoms): 55 to 466 s each on 16 vCPUs (AMD EPYC, Intel Xeon, Intel Xeon 6975P-C).", "search of the defect's forms with the learned potential PET-MAD, 2 runs (286 atoms): 354 to 726 s each on 16 vCPUs (AMD EPYC, Intel Xeon).", "r²SCAN single point with a search for lower states in our DFT code (285 atoms): 111 s on 16 vCPUs (AMD EPYC).", "r²SCAN rough single points on the proposed forms in our DFT code, 8 runs (286 atoms): 136 to 185 s each on 16 vCPUs (AMD EPYC 9755, Intel Xeon 6975P-C).", "r²SCAN relaxation in our DFT code, 51 runs (285 to 286 atoms): 11 to 31 s each on one H100.", "relaxations with a learned potential, and not DFT, 10 runs (286 atoms): 7 to 19 s each on one shared H100.", "r²SCAN single point with a search for lower states in our DFT code, 10 runs (286 atoms): 12 to 27 s each on one H100.", "HSE06 relaxation in our DFT code (285 atoms): 322 s on 16 vCPUs (AMD EPYC).", "HSE06 single point with a search for lower states in our DFT code (285 atoms): 36 s on one H200.", "HSE06 relaxation in our DFT code, 18 runs (286 to 571 atoms): 15 to 89 s each on one H100.", "HSE06 single point with a search for lower states in our DFT code, 13 runs (286 atoms): 36 to 81 s each on one H100.", "HISS single point with a search for lower states in our DFT code, 5 runs (286 atoms): 51 to 106 s each on one H100.", "HISS single point with a search for lower states in our DFT code (285 atoms): 59 s on one H200.", "TASK single point with a search for lower states in our DFT code, 5 runs (286 atoms): 12 to 28 s each on one H100.", "TASK single point with a search for lower states in our DFT code (285 atoms): 141 s on 16 vCPUs (AMD EPYC).", "HSE06 relaxation in our DFT code (570 atoms): 31 s on one H200."]}